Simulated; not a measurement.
{"formula": "FePtP", "space_group": "P4/nmm", "property": "magnetic ordering temperature, exchange couplings and magnons", "method": {"name": "r²SCAN linear response, with a classical Monte Carlo", "program": "The DFT code and UppASD 6.0.2"}, "notes": ["The spins are turned slightly, with all the electrons free to relax, and the energy is mapped on E = −Σ J e·e over pairs of unit vectors, so a positive J favours parallel spins.", "The model leaves out anisotropy, which can hold a collinear order against a small gain.", "The Curie–Weiss temperature is much rougher than an ordering temperature, and can have the wrong sign where couplings compete.", "A coupling's neighbours are the number of such pairs that an atom of its first site has, on average.", "The values leave out spin–orbit coupling.", "The remaining notes are on the crystal's structure and ground state.", "r²SCAN puts the magnetic metals Cr, Fe and Co too low in energy beside many of their compounds, so one that has been made can seem unstable, most of all where that element is among its competing phases.", "In square sheets of Fe in tetrahedra, r²SCAN gives moments that are too large, and often a gap. Real crystals with such sheets are mostly metals, with smaller moments or, as in FeSe and LiFeAs, no magnetic order.", "r²SCAN can give a metal moments that are too large, or that the real one lacks, and can choose the wrong order."], "caution": "Some of these results are doubtful; see the notes after them.", "values": {"neel_temperature_K": null, "mean_field_temperature_K": null, "curie_weiss_temperature_K": -753, "model_keeps_the_order": false, "magnon_bandwidth_meV": null, "mean_spins_with_what_they_induce_μB": {"Fe": 1.67}, "chief_couplings": [{"pair": "Fe–Fe", "distance_Å": 2.63, "neighbours": 4, "spins": "opposed", "J_meV": -9.5}, {"pair": "Fe–Fe", "distance_Å": 3.72, "neighbours": 4, "spins": "parallel", "J_meV": -1.1}, {"pair": "Fe–Fe", "distance_Å": 5.26, "neighbours": 4, "spins": "parallel", "J_meV": -15.7}, {"pair": "Fe–Fe", "distance_Å": 5.68, "neighbours": 2, "spins": "opposed", "J_meV": 7.1}, {"pair": "Fe–Fe", "distance_Å": 5.88, "neighbours": 8, "spins": "opposed", "J_meV": -1.2}, {"pair": "Fe–Fe", "distance_Å": 6.79, "neighbours": 8, "spins": "opposed", "J_meV": -10.9}, {"pair": "Fe–Fe", "distance_Å": 7.89, "neighbours": 4, "spins": "opposed", "J_meV": -3.1}, {"pair": "Fe–Fe", "distance_Å": 8.18, "neighbours": 8, "spins": "parallel", "J_meV": -1.9}, {"pair": "Fe–Fe", "distance_Å": 8.18, "neighbours": 8, "spins": "parallel", "J_meV": 0.6}]}, "structure": {"origin_choice": 2, "cell": {"a": 3.718, "c": 5.683}, "sites": [["Fe", "2a", 0.75, 0.25, 0], ["Pt", "2c", 0.25, 0.25, 0.3899], ["P", "2c", 0.25, 0.25, 0.7868]], "relaxed_in": "r²SCAN", "starting_structure": "a calculated one from the Alexandria database"}, "ground_state": {"method": "r²SCAN", "program": "dft", "energy_above_hull_meV_per_atom": 237, "magnetic_order": "antiferromagnetic"}, "notes_on_the_results": {"notes": ["The state that began with all its spins parallel has moments of quite other sizes, and lies 54 meV per spin above this order in r²SCAN, which is far less than in the model. So its spins don't follow the model, and none of these values can be relied on.", "In this calculation it is a metal.", "All of one atom's couplings add up to: Fe +51.4 meV. In such a sum each counts as positive where it favours this order. The model fades them out between 12 and 24 Å, and each sum is of the faded ones, though the chief couplings are given whole. In the model, parallel spins lie 123 meV per spin above this order, with the structure held.", "Cooled in UppASD, the model ends in another collinear order, 24 meV per spin below this order. That gain is 48.3% of the cooled state's energy. In that state the Fe–Fe pairs at 5.26 Å that are parallel in this order have a mean cosine of −1.00, and the Fe–Fe pairs at 6.79 Å that are opposed in this order have a mean cosine of 0.00.", "In a classical Monte Carlo (UppASD) the cooled state orders at 272 K, against 384 K in mean field. Since that state isn't the collinear order that was calculated, neither of its temperatures is given as a value. Couplings from small turns may not hold so far from the calculated order, so they suggest only that turning some spins would lower it.", "The response is on a k-mesh of 845 points, with a smearing of 0.1 eV.", "A metal's distant couplings converge slowly. In our test on 142 metals of up to 16 atoms, by the force theorem, a k-mesh 1.5 times as fine, with the couplings faded out by 36 Å, changed the mean-field temperature by a median 1%. It changed those stiffnesses and magnon speeds that we would give as values by a median 3%, and one in ten by over 14%, and it reversed the order's stability against small turns in 9 of the metals."]}, "run_times": {"this_property": ["r²SCAN single point (12 atoms, 100 k-points, spin-polarised, light settings): 13 s on 4 vCPUs (Intel Xeon).", "r²SCAN single point with exchange couplings (12 atoms, 845 k-points, spin-polarised): 14 min on 16 vCPUs (Intel Xeon).", "UppASD, classical Heisenberg Monte Carlo temperature scan with the model's ground state (4 spins and 2,920 couplings per cell, supercells of some thousands of spins): 12 min on 4 vCPUs (AMD EPYC).", "Together these used 4.5 vCPU-hours."]}}